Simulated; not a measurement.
{"formula": "C12H20N12Na2NiO18", "space_group": "P-1", "property": "effective masses", "method": {"name": "r²SCAN+rVV10 without spin–orbit coupling or phonons, as the bare bands' conductivity masses, averaged over each edge's carriers at 300 K", "program": "The DFT code and BoltzTraP2 26.3.1"}, "notes": ["A carrier's mass is the harmonic mean over directions.", "The distance to the next band is the least at one k-point, among the states within 0.1 eV of the edge.", "A density-of-states mass gives the effective density of states at 300 K, and can lie under the conductivity mass where a band isn't parabolic.", "Values are capped at 50 mₑ. A heavier mass is only rough, and the interpolation's noise can make it far too light.", "Coordinates of k are in the reciprocal axes of the conventional cell.", "The remaining notes are on the crystal's structure and ground state.", "The gap in r²SCAN+rVV10 is typically 20 to 30% too narrow, by our tests."], "caution": "Some of these results are doubtful; see the notes after them.", "values": {"electron_mass_mₑ": 47, "electron_masses_by_direction_mₑ": {"along a": 17, "at 8° from c": "over 50", "normal to the ac plane": "over 50"}, "electron_mass_within_layers_mₑ": 32, "electron_density_of_states_mass_mₑ": 14, "effective_density_of_conduction_states_at_300_K_per_cm3": 1.4e+21, "conduction_bottom_at": "Γ", "distance_to_the_next_conduction_band_eV": 1.07, "hole_mass_mₑ": "over 50", "hole_masses_by_direction_mₑ": {"at 10° from [1−11]": "over 50", "at 22° from [110]": "over 50", "at 12° from [1−1−1]": "over 50"}, "hole_mass_within_layers_mₑ": "over 50", "hole_density_of_states_mass_mₑ": 24, "effective_density_of_valence_states_at_300_K_per_cm3": 2.9e+21, "valence_top_at": "zone-boundary point k = (0.5, 0, 0)", "distance_to_the_next_valence_band_eV": 0.2}, "structure": {"cell": {"a": 6.524, "b": 10.262, "c": 10.309, "alpha": 61.71, "beta": 82.42, "gamma": 72.71}, "sites": [["Na", "2i", 0.2372, 0.4718, 0.5978], ["Ni", "1a", 0, 0, 0], ["C", "2i", 0.0512, 0.6715, 0.8033], ["C", "2i", 0.1061, 0.0825, 0.1978], ["C", "2i", 0.1017, 0.7121, 0.0087], ["C", "2i", 0.3221, 0.9352, 0.6095], ["C", "2i", 0.4722, 0.2684, 0.1882], ["C", "2i", 0.4846, 0.6935, 0.6043], ["O", "2i", 0.0025, 0.3264, 0.6055], ["O", "2i", 0.0847, 0.5886, 0.7438], ["O", "2i", 0.1838, 0.6596, 0.1312], ["O", "2i", 0.2173, 0.9482, 0.2624], ["O", "2i", 0.2073, 0.0695, 0.5438], ["O", "2i", 0.2716, 0.0042, 0.9207], ["O", "2i", 0.3961, 0.3272, 0.0616], ["O", "2i", 0.4211, 0.2515, 0.8221], ["O", "2i", 0.4858, 0.3891, 0.4556], ["N", "2i", 0.0147, 0.1396, 0.0642], ["N", "2i", 0.0665, 0.1782, 0.2622], ["N", "2i", 0.1296, 0.6209, 0.9406], ["N", "2i", 0.361, 0.8415, 0.5426], ["N", "2i", 0.4066, 0.878, 0.7443], ["N", "2i", 0.4309, 0.3569, 0.2607], ["H", "2i", 0.0663, 0.7003, 0.2992], ["H", "2i", 0.0643, 0.2303, 0.6003], ["H", "2i", 0.1244, 0.135, 0.3682], ["H", "2i", 0.2276, 0.5091, 0.9903], ["H", "2i", 0.314, 0.1007, 0.8869], ["H", "2i", 0.3, 0.8841, 0.4379], ["H", "2i", 0.3223, 0.9629, 0.8461], ["H", "2i", 0.3378, 0.4698, 0.2103], ["H", "2i", 0.435, 0.2695, 0.905], ["H", "2i", 0.4343, 0.8007, 0.1937]], "relaxed_in": "r²SCAN+rVV10", "starting_structure": "a measured one from the Crystallography Open Database"}, "ground_state": {"method": "r²SCAN+rVV10", "program": "dft", "energy_above_hull_meV_per_atom": 21, "magnetic_order": "none"}, "notes_on_the_results": {"notes": ["The conduction band comes within 0.02 eV of its bottom at the zone-boundary point k = (0, 0.5, 0) too.", "Electrons, whose edge lies at Γ: 16.7 mₑ along a, 350 at 8° from c and 1600 normal to the ac plane, with a harmonic mean of 47.3. Within the layers the mass runs from 16.7 mₑ along a to 440 at 7° from [1−1−1], with a harmonic mean of 32.1, or 25.0 with the heavier counted as 50. Their band comes within 0.02 eV of that edge at the zone-boundary point k = (0, 0.5, 0), where the gap counts as direct. Their density-of-states mass, with all bands and valleys, is 14.4 mₑ. At the edge's own wavevector, the next band lies 1.07 eV higher. Among the states within 0.1 eV of the edge, that vertical distance is no smaller.", "The valence band comes within 0.02 eV of its top at the zone-boundary point k = (0, 0.5, 0) too.", "Holes, whose edge lies at the zone-boundary point k = (0.5, 0, 0): 780 mₑ at 10° from [1−11], 2500 at 22° from [110] and 4500 at 12° from [1−1−1], with a harmonic mean of 1600. Within the layers the mass runs from 1500 mₑ along a to 4200 at 6° from [1−1−1], with a harmonic mean of 2200. Their band comes within 0.02 eV of that edge at the zone-boundary point k = (0, 0.5, 0), where the gap counts as direct. Their density-of-states mass, with all bands and valleys, is 24.0 mₑ. At the edge's own wavevector, the next band lies 0.20 eV lower. Among the states within 0.1 eV of the edge, that vertical distance is no smaller.", "The gap of these bands, 1.96 eV, is well under HSE06's with spin–orbit coupling, 4.79, but HSE06 can overstate the gaps of such compounds, so either may be the nearer.", "The remaining notes are on the crystal's structure and ground state.", "Its volume ends 7% smaller than in the measured structure from which it began. The calculation leaves out thermal and zero-point expansion."], "on_the_method": {"known_error": "We have no test on bands as narrow as its electrons' and holes', whose masses depend strongly on the functional, and whose real carriers often hop as small polarons."}}, "run_times": {"this_property": ["r²SCAN+rVV10 single point with band energies, 4 runs (65 atoms, 24 k-points): from 25 s (bands at 40 k-points) to 79 s (bands at 320 k-points) on 16 vCPUs (AMD EPYC), summing to 3.4 min.", "BoltzTraP2, band interpolation and Boltzmann transport (65 atoms, 3 bands, 52 irreducible k-points): 2 s on 4 vCPUs (AMD EPYC).", "Together these used 55 vCPU-minutes."]}}